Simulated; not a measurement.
{"formula": "MnV3(PO4)4", "space_group": "Pm", "property": "relaxed structure and formation energy", "method": {"name": "r²SCAN+U (U = 1.7 eV on Mn and 1 eV on V)", "program": "dft", "known_error": "On oxides and halides with a U in our tests, it missed measured formation enthalpies by 0.03 eV per atom and volumes by 1% on average. Its competing phases and elements may have used any of our builds. Put on one zero, their energies agreed within 0.13 meV per atom in nine of ten, but about one magnetic run in fifty ended in another state."}, "notes": ["A learned potential took the relaxation's first steps, and DFT finished it. No distortion of lower symmetry was looked for, except any that an order of spins or orbitals brings, so the crystal may be unstable against one.", "The hull is built from a list of measured and predicted phases of these elements, in the same method. Most of those were relaxed by a learned potential and then loosely by DFT, which in a few left the potential's cell as it was.", "The energies of the metals with a U, and of O₂, F₂ and Cl₂, each have a shift that is fitted to measured formation enthalpies.", "A label such as V1 counts that element's sites, in the structure's order.", "The formation energy is relative to Mn's fitted energy, V's fitted energy, black P (measured enthalpies usually start from red P or else from white P, which lies higher) and O₂'s fitted energy.", "In our tests on oxides, the gap in r²SCAN with a U missed measured ones by 0.5 eV on average, and was about as often too wide as too narrow.", "r²SCAN+U can choose the wrong magnetic order, or give one to a crystal that really has none."], "caution": "Some of these results are doubtful; see the notes after them.", "structure": {"cell": {"a": 4.837, "b": 5.797, "c": 9.898, "beta": 90.77}, "sites": [["Mn", "1a", 0.0215, 0, -0.0006], ["V", "1a", 0.4383, 0, 0.5063], ["V", "1b", 0.5278, 0.5, 0.0552], ["V", "1b", 0.9392, 0.5, 0.5426], ["P", "1a", 0.5453, 0, 0.1873], ["P", "1a", 0.8716, 0, 0.6788], ["P", "1b", 0.0928, 0.5, 0.8735], ["P", "1b", 0.3668, 0.5, 0.3675], ["O", "1a", 0.178, 0, 0.6502], ["O", "1a", 0.2375, 0, 0.1711], ["O", "1a", 0.6307, 0, 0.3347], ["O", "1a", 0.811, 0, 0.8265], ["O", "1b", 0.1189, 0.5, 0.7213], ["O", "1b", 0.3002, 0.5, 0.2166], ["O", "1b", 0.6751, 0.5, 0.3937], ["O", "1b", 0.7877, 0.5, 0.9091], ["O", "2c", 0.2548, 0.2996, 0.9445], ["O", "2c", 0.2206, 0.2949, 0.4413], ["O", "2c", 0.6835, 0.211, 0.1122], ["O", "2c", 0.7229, 0.2058, 0.6031]], "relaxed_in": "r²SCAN+U (U = 1.7 eV on Mn and 1 eV on V)", "before_relaxation": {"source": "a calculated one from the Materials Project", "space_group": "Pm", "cell": {"a": 4.92, "b": 5.919, "c": 10.1, "beta": 90.69}, "sites": [["Mn", "1a", 0, 0, 0], ["V", "1a", 0.4445, 0, 0.5051], ["V", "1b", 0.5069, 0.5, 0.056], ["V", "1b", 0.9442, 0.5, 0.5446], ["P", "1a", 0.5256, 0, 0.1846], ["P", "1a", 0.8803, 0, 0.6753], ["P", "1b", 0.0694, 0.5, 0.8764], ["P", "1b", 0.3752, 0.5, 0.3718], ["O", "1a", 0.1847, 0, 0.649], ["O", "1a", 0.2216, 0, 0.1711], ["O", "1a", 0.6179, 0, 0.3289], ["O", "1a", 0.816, 0, 0.8199], ["O", "1b", 0.1057, 0.5, 0.7267], ["O", "1b", 0.3002, 0.5, 0.2231], ["O", "1b", 0.6816, 0.5, 0.3939], ["O", "1b", 0.7638, 0.5, 0.908], ["O", "2c", 0.2291, 0.3028, 0.9482], ["O", "2c", 0.2312, 0.2982, 0.446], ["O", "2c", 0.6637, 0.2089, 0.1091], ["O", "2c", 0.7333, 0.2032, 0.5993]]}}, "values": {"formation_energy_eV_per_atom": -2.479, "energy_above_hull_meV_per_atom": 44, "band_gap_eV": 0.14, "gap_is_direct": false, "least_direct_gap_eV": 0.28, "density_g_per_cm3": 3.52, "volume_Å3_per_atom": 11.56, "magnetic_order": "ferromagnetic", "kind_of_order_is_decided_in_this_method": true, "net_moment_μB_per_formula_unit": 10.0, "dimensions_of_bonding": 3, "is_polar": true, "nearest_neighbours_Å": {"P–O": 1.49, "V–O": 1.91, "Mn–O": 1.98}, "neighbours": {"Mn": "6 O (2 at 1.98, 2 at 2.15 and 2 at 2.34 Å) [MnO₆ octahedron, uneven bonds, angles 63 to 108°]", "V1 and V3": "6 O at 1.91 to 2.10 Å [VO₆ octahedron, angles 70 to 109°]", "V2": "6 O at 1.92 to 2.06 Å [VO₆ octahedron, angles 69 to 122°]", "P1, P2, P3 and P4": "4 O at 1.49 to 1.58 Å", "O1, O3, O5, O6, O7 and O8": "1 P at 1.51 to 1.52 Å and 1 V at 1.91 to 1.96 Å (P–O–V 133 to 149°)", "O2 and O4": "1 P at 1.49 to 1.50 Å and 1 Mn at 1.98 Å (P–O–Mn 127 to 138°)", "O9 and O11": "1 P at 1.56 to 1.58 Å, 1 V at 1.92 to 2.06 Å and 1 Mn at 2.15 to 2.34 Å", "O10 and O12": "1 P at 1.57 to 1.58 Å and 2 V at 2.05 to 2.10 Å"}, "shortest_distances_of_other_pairs_Å": {"V–V": 3.79, "Mn–V": 3.8}, "lowest_mixture_of_other_formulas": [{"formula": "VPO4", "space_group": "Cmcm", "share_of_atoms": 0.5, "formation_energy_eV_per_atom": -2.574, "structure_is_from": "the Materials Project"}, {"formula": "Mn(VO)2(PO4)2", "space_group": "P2_1/c", "share_of_atoms": 0.208, "formation_energy_eV_per_atom": -2.49, "structure_is_by_analogy": true}, {"formula": "Mn2P2O7", "space_group": "C2/m", "share_of_atoms": 0.153, "formation_energy_eV_per_atom": -2.459}, {"formula": "VP2O7", "space_group": "P-1", "share_of_atoms": 0.139, "formation_energy_eV_per_atom": -2.462, "structure_is_from": "Alexandria"}], "energy_above_that_mixture_meV_per_atom": 44}, "notes_on_the_results": {"notes": ["Through its 6 O, Mn shares an edge with 1 P, and corners with 4 V and 4 P. Through their 6 O, V1 and V3 each share an edge with 1 P, and corners with 4 V (V–O–V 130 to 133°) and 4 P. Through its 6 O, V2 shares an edge with 1 P, and corners with 4 Mn and 4 P. Through its 4 O, each P shares edges with 0 to 1 Mn and 0 to 1 V, and corners with 0 to 2 Mn and 2 to 4 V.", "No other structure of this formula was found to lie lower.", "Occupations of the d shells' natural orbitals, out of 1 for each spin, with U = 1.7 eV on Mn and 1 eV on V: Mn, majority 1.00 × 3, 0.98, 0.89 and minority 0.12, 0.07, 0.04, 0.03, 0.02; V1, majority 0.98, 0.96, 0.23, 0.21, 0.16 and minority 0.20, 0.18, 0.11, 0.08, 0.06; V2, majority 0.99, 0.40, 0.30, 0.29, 0.24 and minority 0.25, 0.23, 0.15, 0.12, 0.10; V3, majority 0.99, 0.97, 0.23, 0.21, 0.16 and minority 0.19, 0.17, 0.10, 0.07, 0.06.", "The electrons with a U may settle in several states, and this is the lowest that a search found in this cell.", "The band gap is indirect, from the zone-boundary point k = (0, 0.5, 0) to a point near k = (0.49, 0.27, 0.48). Both edges of the gap belong to the majority spin. The least direct gap within one spin lies at the zone-boundary point k = (0, 0.5, 0.5). Here k is in the reciprocal axes of the conventional cell."]}, "run_times": {"relaxation_and_ground_state": ["The learned potential PET-OMat, first guess at the structure, which DFT may not use (24 atoms): 9 s on 4 vCPUs (AMD EPYC).", "r²SCAN+U single point, 4 runs (24 atoms, spin-polarised): from 22 s (24 k-points, light settings) to 61 s (36 k-points) on 4 vCPUs (AMD EPYC), summing to 2.7 min.", "r²SCAN+U single point, 56 runs (spin-polarised): from 10 s (24 atoms, 48 k-points, light settings) to 92 s (96 atoms, 24 k-points, light settings) on 16 vCPUs (AMD EPYC), summing to 24 min.", "r²SCAN+U search for the lowest filling of the orbitals, 2 runs (24 atoms, 12 k-points, spin-polarised, light settings): 38 s to 4.4 min each on 4 vCPUs (AMD EPYC).", "r²SCAN+U relaxation, 5 runs (spin-polarised): from 44 s (24 atoms, 72 k-points, 6 steps) to 2.8 min (48 atoms, 84 k-points, 9 steps) on 16 vCPUs (AMD EPYC), summing to 7.0 min.", "r²SCAN+U single point with band energies, 3 runs (24 atoms, 144 k-points, spin-polarised): from 32 s (bands at 30 k-points) to 64 s (bands at 121 k-points) on 16 vCPUs (AMD EPYC), summing to 2.2 min.", "Together these used 9.5 vCPU-hours."]}}